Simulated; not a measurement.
{"formula": "La2Rh3Si5", "space_group": "Ibam", "property": "vacancy", "of": {"defect": "Si vacancy", "site": ["Si", "4b", 0.5, 0, 0.25], "charge": 0}, "method": {"name": "r²SCAN supercell, relaxed in a fixed cell", "program": "dft", "known_error": "In 25 pure metals the vacancy's energy was 0.3 eV from the measured one on average and up to 1.1 eV off; no alloy or metallic compound was checked, and of magnetic compounds only two oxides, whose O vacancies were 0.3 and 0.9 eV too high."}, "notes": ["It is in a supercell of 60 atoms that repeats every 10.0 Å.", "In the compound the chemical potential of Si is at most its element's, and wherever it is lower, the vacancy costs less by as much.", "An element's sites are numbered in the order in which the structure lists them."], "values": {"formation_energy_with_its_atom_put_in_its_element_eV": 1.87, "the_same_with_no_atom_moved_eV": 1.96, "element_as": "Si (space group Fd-3m)", "change_of_net_moment_muB": 0.0}, "structure": {"cell": {"a": 10.027, "b": 11.903, "c": 5.866}, "sites": [["La", "8j", 0.2327, 0.3697, 0], ["Rh", "4a", 0, 0, 0.25], ["Rh", "8j", 0.1101, 0.6384, 0], ["Si", "4b", 0.5, 0, 0.25], ["Si", "8g", 0, 0.2261, 0.25], ["Si", "8j", 0.1492, 0.1075, 0]], "relaxed_in": "r²SCAN", "starting_structure": "a calculated one from the Materials Project"}, "ground_state": {"method": "r²SCAN", "program": "dft", "energy_above_hull_meV_per_atom": 0, "magnetic_order": "none"}, "notes_on_the_results": {"notes": ["Of the sites that DFT relaxed, the cheapest is Si1.", "Relaxing moves the nearest atoms: 4 Rh by 0.03 Å outwards; 2 Si by 0.01 Å outwards.", "A learned potential (PET-OMat) gave DFT its first guesses, and found no other low minimum by pushing the atoms around this vacancy. Also relaxed: Si2, 0.03 eV higher (its largest move is Rh's 0.13 Å); Si3, 0.40 eV higher (its largest move is Rh's 0.41 Å and its shortest new contact is La–Rh at 3.02 Å). Part of that comparison is only on the relaxation's coarser k-points."]}, "run_times": {"this_property": ["The learned potential PET-OMat, relaxations of a supercell with a vacancy (59 atoms, 3 defect positions): 58 s on 16 vCPUs (AMD EPYC).", "r²SCAN relaxation in a fixed cell, 5 runs (16 k-points): from 23 s (60 atoms, 4 steps) to 55 s (59 atoms, 6 steps) on 16 vCPUs (AMD EPYC), summing to 3.5 min.", "r²SCAN single point, 14 runs: from 18 s (59 atoms, 16 k-points) to 2.6 min (59 atoms, 144 k-points) on 16 vCPUs (AMD EPYC), summing to 13 min.", "r²SCAN single point (20 atoms, 48 k-points): 14 s on 4 vCPUs (AMD EPYC).", "Together these used 4.7 vCPU-hours.", "Its runs, timed or not, include those on the perfect crystal, but not any shared ones behind its element's energy."]}}